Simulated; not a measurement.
{"formula": "Y3Zr2TaN6", "space_group": "C2/m", "property": "band gap", "method": {"name": "HSE06, without phonons or spin–orbit coupling, but for the values that name the coupling", "program": "dft", "known_error": "In our tests HSE06 closed several narrow gaps, of up to 0.3 eV, and an optical one of 0.75 eV. A zero can also be false where the real crystal has a lower symmetry."}, "notes": ["The calculation keeps the crystal's symmetry, so it could miss a gap that needs orbitals or charges to order, or atoms to pair."], "values": {"band_gap_eV": 0.0, "band_gap_with_spin_orbit_eV": 0.0}, "structure": {"cell": {"a": 5.7, "b": 9.87, "c": 5.778, "beta": 109.22}, "sites": [["Y", "2a", 0, 0, 0], ["Y", "4g", 0, 0.3326, 0], ["Zr", "4h", 0, 0.1668, 0.5], ["Ta", "2d", 0, 0.5, 0.5], ["N", "4i", 0.2508, 0, 0.7283], ["N", "8j", 0.2379, 0.3373, 0.726]], "relaxed_in": "r²SCAN", "starting_structure": "a calculated one from the Alexandria database"}, "ground_state": {"method": "r²SCAN", "program": "dft", "energy_above_hull_meV_per_atom": 45, "band_gap_eV": 0.0, "band_gap_with_spin_orbit_eV": 0.0, "magnetic_order": "none"}, "notes_on_the_results": {"notes": ["When HSE06 is made self-consistent with spin–orbit coupling, there is still no gap."]}, "run_times": {"this_property": ["HSE06 single point with band energies (12 atoms, 96 k-points, bands at 9 k-points): 24 s on 16 vCPUs (AMD EPYC).", "HSE06 single point (12 atoms, 96 k-points): 21 s on 16 vCPUs (AMD EPYC).", "r²SCAN+SOC single point with band energies (12 atoms, 192 k-points, with a search for the band edges over many further k-points): 37 s on 16 vCPUs (AMD EPYC).", "HSE06+SOC single point with band energies (12 atoms, 96 k-points, bands at 4 k-points): 3.5 min on 16 vCPUs (AMD EPYC).", "Together these used 78 vCPU-minutes."]}}